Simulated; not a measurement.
{"formula": "SrTeSe2", "space_group": "Pmn2_1", "property": "refractive index and optical absorption", "method": {"name": "r²SCAN+rVV10 by independent particles, moved to HSE06's gap, without excitons, local fields, phonons or spin–orbit coupling", "program": "dft", "known_error": "In our tests on 54 crystals with direct gaps over 1.2 eV, it missed the refractive index measured below the gap by 3% on average, while Abbe numbers were about a quarter too high, and absorption near the edge was often only half the measured."}, "notes": ["Local fields, which are strong in a molecule or a molecular ion, would lower the index most along its bonds, and can halve the birefringence. If p, d or f levels of Te form a band edge, spin–orbit coupling mixes them, which can brighten a weak or forbidden transition, though not one that parity forbids.", "The onsets share the error of HSE06's gap. In our tests on 150 semiconductors to which it gave 1 to 4 eV, HSE06 missed the measured gap by 0.3 eV on average, and was up to about 1 eV too narrow in ionic ones.", "Coordinates of k are in the reciprocal axes of the conventional cell.", "The remaining notes are on the crystal's structure and ground state.", "Without spin–orbit coupling, a narrow gap in r²SCAN+rVV10 of a compound of Sb, Te, Hg or Tl can be too wide as well as too narrow."], "caution": "Some of these results are doubtful; see the notes after them.", "structure": {"cell": {"a": 7.893, "b": 4.602, "c": 6.924}, "sites": [["Sr", "2a", 0, 0.2269, 0], ["Te", "2a", 0, 0.5835, 0.4159], ["Se", "4b", 0.2365, 0.7428, 0.1664]], "relaxed_in": "r²SCAN+rVV10", "starting_structure": "a calculated one from the Alexandria database"}, "values": {"refractive_index_at_long_wavelengths": 3.07, "electronic_permittivity": 9.42, "refractive_index_at_589_nm": 4.27, "refractive_index_at_589_nm_by_polarisation": {"along a": 5.2, "along b": 2.49, "along c": 4.64}, "birefringence_at_long_wavelengths": 1.143, "birefringence_at_589_nm": 2.706, "abbe_number": null, "onset_of_direct_absorption_at_1_per_μm_eV": 1.77, "onset_above_band_gap_eV": 0.37, "onset_of_direct_absorption_at_10_per_μm_eV": 2.05, "direct_absorption_at_589_nm_per_μm": 14, "efficiency_of_an_ideal_solar_cell_0.5_μm_thick_by_direct_absorption_percent": 20.7}, "ground_state": {"method": "r²SCAN+rVV10", "program": "dft", "energy_above_hull_meV_per_atom": 71, "magnetic_order": "none"}, "notes_on_the_results": {"notes": ["Every transition is moved up by 0.48 eV, which makes the least direct gap 1.73 eV, as in HSE06. The band gap in HSE06 is 1.40 eV, and without phonons nothing is absorbed between the two.", "The transition across r²SCAN+rVV10's least direct gap, at a point near k = (0.06, 0, 0), is weak: its Kane energy 2|p|²/m is 0.04 eV, as a mean over polarisations (0.00 along a, 0.12 along b and 0.00 along c). The first transition at that point whose mean Kane energy is 1 eV or more lies 0.82 eV higher.", "The polarisations' onsets lie close together: their spread, from where one reaches 1 per μm to where all do, is 0.06 eV.", "Up to 9 eV, the mean ε₂, smoothed by 0.1 eV, has peaks of 18 at 2.9 eV, 6.1 at 5.7 eV and 6.3 at 7.0 eV.", "Light of 589 nm lies above the direct gap, so the index there is the real part of a complex one, which we haven't tested and which can change fast with the wavelength. The mean index doesn't rise from 656 nm to 486, where it is 4.00 and 3.86, so it has no Abbe number.", "Sunlight (AM1.5G) offers 33.0 mA/cm² above the band gap of 1.40 eV, of which a film 500 nm thick on a mirror, with no reflection at its front, absorbs 20.7 by direct transitions. With only the radiative loss of a perfect absorber with that gap, a film's efficiency would be 20.7%. With so indirect a gap a real film also absorbs with a phonon's help, as silicon does, and could be far more efficient.", "Spin–orbit coupling, which is left out, narrows the least direct gap by 0.10 eV, and may move the onsets by as much."]}, "run_times": {"this_property": ["HSE06 single point with band energies (8 atoms, 72 k-points, bands at 7 k-points): 45 s on 16 vCPUs (AMD EPYC).", "r²SCAN+rVV10 single point with independent-particle optics (8 atoms, 144 k-points, 72-point k-mesh for the optics, 113 bands, k·p interpolation between the k-points): 68 s on 4 vCPUs (AMD EPYC).", "r²SCAN+rVV10 single point with independent-particle optics (8 atoms, 144 k-points, 1 k-point for the optics, 24 empty bands): 38 s on 4 vCPUs (AMD EPYC).", "Together these used 19 vCPU-minutes."]}}